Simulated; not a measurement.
{"formula": "HfSe", "space_group": "I4_1md", "property": "electric field gradients and quadrupole couplings", "method": {"name": "r²SCAN", "program": "dft", "known_error": "These runs use's own PAW data, which differ from the ground state's."}, "notes": ["The gradients are for atoms at rest. Vzz is the tensor's principal value of largest size. A coupling is the size of eQVzz/h, for the isotope's tabulated quadrupole moment Q (Stone, IAEA, INDC(NDS)-0833, 2021).", "Spin–orbit coupling is left out, which can move the gradients at and beside Hf. In our tests it moved some heavy elements' by next to nothing, and Bi's in Bi₂Se₃ by over half."], "caution": "Some of these results are doubtful; see the notes after them.", "values": {"sites": {"Hf": {"Vzz_1e21_V_per_m2": 6.05, "asymmetry": 0.18, "Vzz_axis": "at right angles to c", "isotope": "177Hf", "quadrupole_coupling_size_MHz": 493, "highest_NQR_line_MHz": 105}, "Se": {"Vzz_1e21_V_per_m2": 3.86, "asymmetry": 0.5}}}, "structure": {"cell": {"a": 3.551, "c": 12.279}, "sites": [["Hf", "4a", 0, 0, 0], ["Se", "4a", 0, 0, 0.417]], "relaxed_in": "r²SCAN", "starting_structure": "a calculated one from the Alexandria database"}, "ground_state": {"method": "r²SCAN", "program": "dft", "energy_above_hull_meV_per_atom": 30, "magnetic_order": "none"}, "notes_on_the_results": {"notes": ["At Se, a coarser mesh of k-points may change the gradient by up to a quarter, or by 0.04 × 10²¹ V/m² where it is small.", "The remaining notes are on the crystal's structure and ground state.", "The crystal lies 30 meV per atom above another structure of this formula, one built by analogy with a form of ZrSe, in space group P-6m2.", "The ground state's bands, in r²SCAN, touch or overlap only slightly, and that functional can close a real gap."]}, "run_times": {"this_property": ["r²SCAN single point with electric field gradients (4 atoms, 13,824 k-points): 2.2 min on 4 vCPUs (Intel Xeon).", "r²SCAN single point with electric field gradients on a coarser k-mesh as a check (4 atoms, 6,561 k-points): 2.2 min on 4 vCPUs (Intel Xeon).", "Together these used 17 vCPU-minutes."]}}